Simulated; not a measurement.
{"molecule": "Ta(NEt)F3", "what": "The cross section and rate for the ionisation of (ethylimido)trifluorotantalum by electrons, with its polarisability, in the gas", "formula": "C2H5F3NTa", "ligands": {"NEt": "ethylimido"}, "about": "Each species is calculated as one molecule in vacuum, in its lowest form found. Molecules are chosen to fill series, and some have never been made.", "series": ["The ions of TaF3X (X doubly bound), in the gas", "The ions of Ta(NEt)X3, in the gas"], "method": {"structure": "The lowest form found of the neutral, a singlet, from starts that the learned potential OrbMol-v2 proposed. It was relaxed in ωB97X-D3(BJ), in PySCF.", "cross_section": "The binary-encounter-Bethe (BEB) model of Kim and Rudd (Phys. Rev. A 50, 3954), a formula with no fitted constant, on the binding and kinetic energies of Hartree–Fock orbitals from PySCF 2.15.1. Those are in def2-TZVP. The level with the largest share (100%) of the orbital that ωB97X-D3(BJ)'s ion lacks is moved to ωB97M-V's vertical ionisation energy, as is any that lies above that, and the others keep Hartree–Fock's energies, which are often too deep. The rates depend strongly on those levels, so they're rougher than the peak. It's the total over all the ions that a collision gives, but leaves out excitation followed by autoionisation. Orbitals of like energies are listed together. Atoms beyond Ne have that basis uncontracted, and SBKJC core potentials, after Huo and Kim (Chem. Phys. Lett. 319, 576). Ionisation from those cores is left out.", "on_G₀W₀'s_levels": "The same sum, on ωB97X-D3(BJ)'s orbitals in that basis, with their binding energies from PySCF's G₀W₀ (density-fitted, by analytic continuation), and with no level moved. Each estimates a band of the photoelectron spectrum, without spin–orbit coupling, though beyond about 20 eV a real band often breaks up into satellites. Levels that DFT puts deeper than 40 eV only keep DFT's energies, and are marked so. A level's make-up is Löwdin's, in the free atoms' orbitals.", "dipole_and_polarisability": "ωB97M-V without its VV10 term, in PySCF, with all electrons in x2c-TZVPPall and diffuse functions. The polarisability is the electronic part alone, from the dipole in small static fields."}, "checks_against_measurements": ["On 1 measured peak cross section of a transition metal's compound, BEB on Hartree–Fock's levels is off by 0.30 Å² (2.0%), but that is too few to judge. BEB on G₀W₀'s levels is off by 9.7%.", "The rates, and the cross sections away from the peak, aren't checked.", "On 23 measured first photoelectron bands of transition metals' compounds (mostly closed shells), G₀W₀ is off by a mean of 0.25 eV (2.6%) and at most 0.7 eV, which passes the limit of 5% that was set beforehand. Their deeper levels aren't checked.", "On 16 measured polarisabilities (of hydrides, halides, three metallocenes and OsO4), ωB97M-V is off by a mean of 0.31 Å³ (3.6%), which passes the limit of 6% that was set beforehand, as do its trends. It had no case like this one, so this counts as unchecked."], "vertical_ionisation_energy_eV": {"ωB97M-V": 9.9, "PBE0-D3(BJ)": 9.79, "r²SCAN-D4": 9.64, "B2GP-PLYP-D3(BJ)": 10.15, "CCSD(T)": 10.21}, "Hartree–Fock_orbitals_[binding_eV,kinetic_eV,electrons]": [[11.0, 42.4, 4, "moved to the ionisation energy"], [14.2, 29.5, 2], [14.4, 32.5, 2], [15.2, 38.3, 2], [16.8, 42.4, 2], [17.3, 28.8, 2], [17.6, 82.9, 6], [18.3, 75.0, 6], [18.9, 79.7, 6], [22.3, 40.4, 2], [26.4, 42.6, 2], [31.0, 47.1, 2], [42.2, 105.6, 6], [52.5, 47.3, 6], [91.0, 36.0, 2], [306.0, 435.9, 4], [423.4, 601.9, 2], [715.5, 1013.4, 6]], "BEB_cross_section_Å²": {"10 eV": 0.0206, "12 eV": 0.485, "15 eV": 1.22, "20 eV": 3.29, "30 eV": 7.51, "50 eV": 11.6, "70 eV": 13.0, "100 eV": 13.3, "200 eV": 11.4, "500 eV": 7.18, "1000 eV": 4.48}, "its_peak": {"eV": 93, "Å²": 13.3}, "BEB_rate_coefficient_for_Maxwellian_electrons_m³_per_s": {"kT = 2 eV": {"value": 2.3e-16, "with_the_methods'_highest_and_lowest_ionisation_energies": [1.9e-16, 2.7e-16]}, "kT = 3 eV": {"value": 1.9e-15, "with_the_methods'_highest_and_lowest_ionisation_energies": [1.7e-15, 2.1e-15]}, "kT = 5 eV": {"value": 1.3e-14, "with_the_methods'_highest_and_lowest_ionisation_energies": [1.2e-14, 1.4e-14]}, "kT = 10 eV": {"value": 7.5e-14, "with_the_methods'_highest_and_lowest_ionisation_energies": [7.2e-14, 7.7e-14]}}, "on_G₀W₀'s_levels": {"G₀W₀_levels_[binding_eV,kinetic_eV,electrons,make-up]": [[10.2, 46.0, 4, "55% N 2p"], [13.4, 30.9, 2, "49% C 2p, 38% H 1s"], [13.5, 35.0, 2, "46% C 2p, 34% H 1s"], [14.0, 43.2, 2, "56% C 2p, 20% N 2p"], [15.1, 83.8, 6, "96% F 2p"], [15.2, 66.0, 2, "64% F 2p"], [15.9, 68.2, 4, "69% F 2p"], [16.0, 55.6, 2, "42% F 2p, 20% C 2p"], [16.2, 44.6, 2, "36% C 2p, 31% F 2p"], [16.4, 79.1, 4, "84% F 2p"], [16.5, 69.5, 2, "67% F 2p"], [19.9, 41.5, 2, "27% H 1s, 25% C 2s"], [23.1, 43.6, 2, "36% C 2s, 23% H 1s"], [26.6, 47.1, 2, "35% C 2s, 34% N 2s"], [36.1, 107.5, 6, "90% F 2s"], [47.1, 46.5, 6, "94% Ta 5p", "DFT's"], [81.2, 36.4, 2, "97% Ta 5s", "DFT's"], [280.1, 435.5, 4, "99% C 1s", "DFT's"], [392.0, 601.3, 2, "100% N 1s", "DFT's"], [673.8, 1012.9, 6, "100% F 1s", "DFT's"]], "BEB_cross_section_Å²": {"12 eV": 0.369, "15 eV": 1.21, "20 eV": 4.12, "30 eV": 8.91, "50 eV": 13.4, "70 eV": 14.9, "100 eV": 15.2, "200 eV": 12.9, "500 eV": 8.07, "1000 eV": 5.02}, "its_peak": {"eV": 91, "Å²": 15.2}, "BEB_rate_coefficient_for_Maxwellian_electrons_m³_per_s": {"kT = 2 eV": 2.2e-16, "kT = 3 eV": 2e-15, "kT = 5 eV": 1.5e-14, "kT = 10 eV": 8.7e-14}, "agreement": "Its first level, at 10.19 eV, is 3% above ωB97M-V's vertical ionisation energy without its spin–orbit shift. Its peak is 14% above that on Hartree–Fock's levels, and its rate at kT = 3 eV is 6% above theirs."}, "in_ωB97M-V": {"dipole_moment_D": 1.44, "mean_polarisability_Å³": 10.7}, "atoms_in_ωB97X-D3(BJ)_Å": "Ta 0.000 0.000 0.000; C 1.022 -2.507 -2.926; C -0.171 -1.571 -2.761; N -0.110 -0.852 -1.522; H 1.049 -3.239 -2.116; H 0.958 -3.043 -3.877; H 1.957 -1.943 -2.908; H -1.105 -2.142 -2.793; H -0.203 -0.853 -3.587; F 1.636 -0.454 0.821; F -0.071 1.852 -0.352; F -1.452 -0.533 1.079", "run_times": ["ωB97X-D3(BJ) relaxations of a neutral species, with its vibrations, and its single points in four functionals and with spin–orbit coupling, and its ions at that structure, its Hartree–Fock orbitals and its dipole in small fields, in PySCF (12 atoms): 1,025 s on 8 vCPUs (Intel Xeon).", "ωB97X-D3(BJ) single points of a neutral and its cation, with the neutral's Hartree–Fock orbitals and G0W0 levels, in PySCF (12 atoms): 108 s on 8 vCPUs (Intel Xeon)."]}